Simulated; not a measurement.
{"formula": "HfTaMo", "space_group": "I4mm", "property": "electric field gradients and quadrupole couplings", "method": {"name": "r²SCAN", "program": "dft", "known_error": "In our tests on 74 crystals, 83 quadrupole couplings of various elements lay typically 10% from the measured ones, and within 25% four times in five, though small ones can be far off."}, "notes": ["The gradients are for atoms at rest. Vzz is the tensor's principal value of largest size. A coupling is the size of eQVzz/h, for the isotope's tabulated quadrupole moment Q (Stone, IAEA, INDC(NDS)-0833, 2021).", "Spin–orbit coupling is left out, which can move the gradients at and beside Hf and Ta. In our tests it moved some heavy elements' by next to nothing, and Bi's in Bi₂Se₃ by over half."], "caution": "Some of these results are doubtful; see the notes after them.", "values": {"sites": {"Hf": {"Vzz_1e21_V_per_m2": -11.4, "asymmetry": 0.0, "Vzz_axis": "along c (towards a neighbouring Ta)", "isotope": "177Hf", "quadrupole_coupling_size_MHz": 926, "highest_NQR_line_MHz": 198}, "Ta": {"Vzz_1e21_V_per_m2": 11.2, "asymmetry": 0.0, "isotope": "181Ta", "quadrupole_coupling_size_MHz": 855, "highest_NQR_line_MHz": 183}, "Mo": {"Vzz_1e21_V_per_m2": 4.19, "asymmetry": 0.0, "isotope": "95Mo", "quadrupole_coupling_size_MHz": 2.23, "highest_NQR_line_MHz": 0.669}}}, "structure": {"cell": {"a": 3.296, "c": 10.134}, "sites": [["Hf", "2a", 0, 0, 0], ["Ta", "2a", 0, 0, 0.3076], ["Mo", "2a", 0, 0, 0.6693]], "relaxed_in": "r²SCAN", "starting_structure": "a calculated one from the Alexandria database"}, "ground_state": {"method": "r²SCAN", "program": "dft", "energy_above_hull_meV_per_atom": 79, "magnetic_order": "none"}, "notes_on_the_results": {"notes": ["At Ta and Mo, a coarser mesh of k-points may change the gradient by up to a quarter, or by 0.04 × 10²¹ V/m² where it is small.", "The remaining notes are on the crystal's structure and ground state.", "Another structure of this formula, one from Alexandria in space group Imma, lies 65 meV per atom below the crystal."]}, "run_times": {"this_property": ["r²SCAN single point with electric field gradients (3 atoms, 18,432 k-points): 34 s on 16 vCPUs (Intel Xeon).", "r²SCAN single point with electric field gradients (3 atoms, 7,776 k-points): 48 s on 4 vCPUs (Intel Xeon).", "Together these used 12 vCPU-minutes."]}}